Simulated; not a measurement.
{"material": "amorphous SiO₂/largely crystalline HfO₂ with an oxide layer of 75% Ac and 25% Ga", "family": "dipole layers between amorphous silica and largely crystalline hafnia", "design": {"dopant": "Ac", "codopant": "Ga", "share": 25}, "added_cations_1e14_per_cm2": {"Ac": 5.44, "Ga": 1.81}, "method": "Learned potentials made this structure. NEP89 quenched the two films, and PET-MAD relaxed them, and then, with every mass set to 25 u, melted the middle of the stack at 5000 K, held it at 3200 K for 4.5 ps, cooled it to 1400 K in 9 ps and then to 100 K, and relaxed it. r²SCAN at 500 eV (PAW, Γ point, dipole correction) then relaxed it for up to 12 steps, towards 0.12 eV/Å. Atoms tagged 0 stayed where the potentials put them, and those tagged 2 moved as one body. The undoped stacks' and crystalline oxides' values were calculated beforehand in the DFT code, with the same PAW files. A threshold shift is the vacuum step of a blank, which is the same stack with a layer of HfO₂, less this stack's.", "check_against_measurements": "This method missed its check: for six elements, differences between mean shifts were 0.32 V off, where 0.25 was allowed and predicting no change gives 0.44. That supports a large change's direction, and not its size. The other quantities are unchecked. No measured shift was compared for Ac. No measured shift was compared for Ga.", "limits": "There is no silicon channel, gate metal or fixed charge, and the layer was put at the interface by hand. The potentials have no explicit long-range electrostatics. PET-MAD's energies favour large dipoles more than r²SCAN's do, so it probably exaggerates differences between layers. The slab's free faces can set its gap. The melt's height is fixed by an assumed volume for each oxide, which the added thickness mostly repeats.", "note": "This is one small glass. Its step scatters from glass to glass by 0.6 to 1.2 V, depending on the layer, so only the mean of many is a prediction. A state's shares are as the DFT code divides it among the atoms, and another division would give other shares.", "zero_of_the_shifts": "The blank only adds HfO₂ to HfO₂, which should shift nothing, yet its vacuum step lies 0.26 ± 0.05 V from that of the stack with no layer, for an unknown cause. So the zero of these shifts is unsure by about that much, and those from the blank were mostly more negative than the measured ones.", "threshold_shift_of_all_cells_V": {"mean": -0.491, "standard_error": 0.072, "cells": 126, "mean_from_the_stack_with_no_layer": -0.238}, "r2SCAN": {"vacuum_step_hafnia_less_silica_eV": -1.589, "slab_gap_eV": 3.616, "highest_filled_state_shares": {"O": 0.93, "Si": 0.01, "Hf": 0.02, "Ac": 0.04, "Ga": 0.0}, "lowest_empty_state_shares": {"O": 0.44, "Si": 0.0, "Hf": 0.56, "Ac": 0.0, "Ga": 0.0}, "threshold_shift_V": 0.624, "largest_force_left_eV_per_angstrom": 0.068, "dopants": {"Ac": {"effective_coordination_number": 5.74, "oxygen_bond_angstrom": 2.572, "share_of_its_oxygens_on_Si": 0.5, "share_of_its_oxygens_on_Hf": 0.5}, "Ga": {"effective_coordination_number": 3.9, "oxygen_bond_angstrom": 1.84, "share_of_its_oxygens_on_Si": 0.62, "share_of_its_oxygens_on_Hf": 0.25}}, "Si_O_Si_bridges": 39, "oxygens_on_one_Si": 18, "O_O_bonds": 0}, "HSE06_on_that_structure": {"vacuum_step_hafnia_less_silica_eV": -1.767, "slab_gap_eV": 4.571}, "structure_from_the_learned_potentials": {"cell_angstrom": [10.5, 10.5, 30.0], "elements": "O Si Si Si O O O Si O O O O O O O Si O O Si Si O O Si O O Si O O Si O Si O Si O Si O O O Si O O O O O Si Si O O O Si O O O O Si O O Si O O O O O Si O Si O Si Si Si O O O O Hf O O O Hf Hf O Hf O Hf Hf O O Hf O O O O Hf O O O O Hf Hf O O O Hf O O Hf O O O O Hf O Hf Hf O O Hf Hf Hf O O O O O O O O O Hf O O Hf Hf Hf Hf O O O O Hf O O O O O Ac O Ac O Ac O O Ac O O Ga O Ga Ac O Ac O O O", "tags": "00010101100101010011101101110001011110000001000010010101011110101100010112121211111222221212111212222222112122211212121121221211112122121122211111111111111111111111", "positions_angstrom": [[7.743, 0.365, 5.775], [9.655, 6.299, 8.394], [7.18, 1.645, 6.651], [7.334, 3.692, 11.624], [1.966, 5.513, 5.978], [2.716, 3.844, 9.98], [10.245, 7.582, 7.609], [2.368, 9.406, 10.565], [1.506, 0.221, 11.146], [6.762, 8.245, 5.581], [7.498, 1.3, 8.228], [9.559, 0.635, 10.336], [8.402, 5.485, 7.744], [3.818, 1.26, 12.995], [0.429, 5.288, 8.316], [8.17, 1.876, 13.787], [3.124, 0.401, 7.002], [3.268, 7.054, 7.74], [8.507, 6.424, 11.275], [1.627, 3.88, 11.197], [4.597, 6.142, 12.668], [9.973, 4.476, 6.024], [5.483, 6.048, 11.343], [5.284, 9.585, 13.65], [5.882, 6.712, 7.568], [0.329, 9.58, 16.992], [5.904, 4.4, 11.329], [7.183, 10.256, 10.366], [1.796, 0.036, 7.872], [5.55, 1.588, 6.451], [4.544, 6.226, 8.326], [1.773, 10.039, 16.365], [3.195, 3.532, 8.418], [9.159, 6.766, 9.847], [9.841, 4.576, 17.026], [9.026, 5.659, 16.043], [0.659, 4.187, 16.103], [1.057, 1.199, 8.766], [6.973, 10.341, 8.778], [4.412, 6.795, 5.442], [4.245, 4.676, 7.944], [9.366, 8.758, 5.59], [4.045, 2.17, 8.527], [2.134, 3.551, 12.735], [7.913, 9.271, 6.17], [8.308, 4.665, 6.346], [7.144, 5.593, 5.543], [2.264, 9.379, 8.917], [0.984, 0.263, 20.904], [2.872, 6.86, 6.162], [5.365, 10.351, 8.42], [4.745, 6.384, 9.935], [7.734, 9.245, 7.819], [1.663, 8.062, 10.997], [6.051, 6.814, 5.957], [0.532, 2.684, 10.922], [7.751, 3.126, 6.32], [8.144, 0.877, 11.033], [5.457, 5.748, 19.048], [2.672, 9.543, 13.626], [8.52, 4.783, 11.536], [1.903, 3.441, 7.406], [6.936, 6.828, 11.371], [0.908, 4.65, 6.883], [0.811, 5.25, 11.341], [3.992, 10.156, 12.844], [0.64, 10.018, 6.901], [0.274, 8.526, 6.41], [4.538, 0.976, 7.569], [0.55, 1.212, 10.28], [1.712, 7.989, 5.772], [8.24, 0.711, 12.626], [10.068, 8.368, 16.262], [2.141, 5.79, 22.737], [8.454, 2.912, 20.796], [10.114, 2.295, 22.53], [0.638, 8.998, 18.555], [2.142, 9.291, 22.74], [5.088, 2.386, 20.156], [4.185, 5.795, 20.494], [5.555, 0.316, 20.792], [0.172, 5.82, 20.252], [8.915, 3.289, 17.33], [3.607, 9.289, 24.137], [6.272, 0.546, 23.035], [7.387, 2.298, 22.738], [4.859, 5.796, 22.553], [6.272, 7.544, 23.036], [8.81, 4.752, 20.259], [4.902, 0.543, 24.51], [3.701, 3.876, 20.167], [7.717, 4.046, 24.554], [10.032, 9.151, 20.366], [6.394, 3.972, 20.976], [7.22, 2.057, 19.545], [7.384, 9.296, 22.741], [2.319, 5.96, 19.48], [3.607, 2.289, 24.137], [8.864, 2.295, 24.118], [10.156, 7.545, 24.485], [7.716, 0.548, 24.553], [10.112, 5.794, 22.53], [3.606, 5.79, 24.135], [4.859, 9.295, 22.554], [3.757, 7.892, 20.4], [3.355, 0.838, 17.272], [2.459, 7.539, 24.554], [9.86, 2.069, 19.673], [2.459, 4.04, 24.553], [4.902, 7.541, 24.511], [1.027, 0.54, 23.018], [7.19, 1.322, 14.896], [2.415, 7.913, 18.81], [1.027, 4.04, 23.016], [3.1, 2.089, 15.678], [2.459, 0.539, 24.558], [7.352, 6.162, 19.803], [8.864, 5.794, 24.118], [1.433, 2.162, 20.13], [0.918, 4.005, 20.919], [10.157, 4.041, 24.486], [8.585, 10.12, 19.484], [10.154, 0.544, 24.486], [4.902, 4.043, 24.512], [6.364, 7.433, 20.923], [4.86, 2.296, 22.555], [1.036, 7.664, 20.859], [3.426, 9.786, 18.873], [3.656, 9.944, 20.904], [3.273, 1.359, 20.608], [2.142, 2.288, 22.74], [6.349, 10.049, 15.394], [1.026, 7.541, 23.016], [8.863, 9.294, 24.118], [8.608, 1.39, 18.049], [7.386, 5.795, 22.739], [9.134, 7.315, 20.284], [7.628, 7.245, 18.149], [7.717, 7.544, 24.552], [6.272, 4.045, 23.036], [10.112, 9.294, 22.53], [10.489, 5.375, 18.295], [1.926, 2.107, 18.263], [10.01, 0.46, 17.01], [9.677, 2.345, 14.079], [3.463, 7.407, 14.737], [7.165, 8.294, 15.617], [6.331, 9.288, 18.855], [3.832, 9.619, 11.276], [10.316, 4.809, 13.923], [7.298, 3.195, 13.188], [3.832, 5.028, 15.339], [2.828, 4.417, 17.376], [7.592, 2.386, 10.74], [4.697, 10.001, 16.46], [0.872, 6.957, 12.084], [7.18, 0.23, 17.248], [8.502, 7.415, 16.506], [4.381, 3.591, 13.666], [2.923, 7.157, 17.118], [1.529, 1.066, 14.22], [4.684, 1.979, 18.248], [9.489, 7.002, 12.42], [1.452, 6.582, 13.778]]}, "structure_after_r2SCAN": {"cell_angstrom": [10.5, 10.5, 30.0], "elements": "O Si Si Si O O O Si O O O O O O O Si O O Si Si O O Si O O Si O O Si O Si O Si O Si O O O Si O O O O O Si Si O O O Si O O O O Si O O Si O O O O O Si O Si O Si Si Si O O O O Hf O O O Hf Hf O Hf O Hf Hf O O Hf O O O O Hf O O O O Hf Hf O O O Hf O O Hf O O O O Hf O Hf Hf O O Hf Hf Hf O O O O O O O O O Hf O O Hf Hf Hf Hf O O O O Hf O O O O O Ac O Ac O Ac O O Ac O O Ga O Ga Ac O Ac O O O", "tags": "00010101100101010011101101110001011110000001000010010101011110101100010112121211111222221212111212222222112122211212121121221211112122121122211111111111111111111111", "positions_angstrom": [[7.743, 0.365, 5.775], [9.655, 6.299, 8.394], [7.18, 1.645, 6.651], [7.4, 3.646, 11.532], [1.966, 5.513, 5.978], [2.717, 3.812, 9.971], [10.245, 7.582, 7.609], [2.363, 9.362, 10.554], [1.551, 0.216, 11.147], [6.762, 8.245, 5.581], [7.498, 1.3, 8.228], [9.602, 0.516, 10.355], [8.402, 5.485, 7.744], [3.885, 1.107, 12.924], [0.429, 5.288, 8.316], [8.124, 1.819, 13.751], [3.124, 0.401, 7.002], [3.268, 7.054, 7.74], [8.551, 6.386, 11.275], [1.643, 3.812, 11.2], [4.659, 5.986, 12.626], [9.973, 4.476, 6.024], [5.535, 5.963, 11.3], [5.334, 9.415, 13.511], [5.882, 6.712, 7.568], [0.184, 9.353, 16.909], [5.984, 4.333, 11.164], [7.19, 10.218, 10.353], [1.796, 0.036, 7.872], [5.55, 1.588, 6.451], [4.544, 6.226, 8.326], [1.642, 9.78, 16.294], [3.195, 3.532, 8.418], [9.171, 6.775, 9.84], [9.68, 4.406, 16.935], [8.87, 5.454, 15.91], [0.556, 4.054, 16.116], [1.057, 1.199, 8.766], [6.973, 10.341, 8.778], [4.412, 6.795, 5.442], [4.245, 4.676, 7.944], [9.366, 8.758, 5.59], [4.045, 2.17, 8.527], [2.148, 3.382, 12.7], [7.913, 9.271, 6.17], [8.308, 4.665, 6.346], [7.144, 5.593, 5.543], [2.264, 9.379, 8.917], [0.735, 0.005, 20.822], [2.872, 6.86, 6.162], [5.365, 10.351, 8.42], [4.767, 6.381, 9.924], [7.734, 9.245, 7.819], [1.575, 8.05, 10.942], [6.051, 6.814, 5.957], [0.499, 2.66, 10.884], [7.751, 3.126, 6.32], [8.18, 0.807, 11.023], [5.223, 5.417, 18.94], [2.716, 9.383, 13.532], [8.588, 4.734, 11.462], [1.903, 3.441, 7.406], [6.974, 6.762, 11.376], [0.908, 4.65, 6.883], [0.881, 5.205, 11.364], [4.025, 10.006, 12.762], [0.64, 10.018, 6.901], [0.274, 8.526, 6.41], [4.538, 0.976, 7.569], [0.559, 1.177, 10.28], [1.712, 7.989, 5.772], [8.214, 0.633, 12.609], [9.868, 8.176, 16.186], [1.898, 5.494, 22.651], [8.26, 2.626, 20.713], [9.872, 1.998, 22.444], [0.482, 8.736, 18.464], [1.899, 8.994, 22.654], [4.889, 2.081, 20.069], [3.971, 5.496, 20.397], [5.384, 0.018, 20.713], [-0.058, 5.546, 20.17], [8.762, 3.108, 17.24], [3.365, 8.993, 24.051], [6.029, 0.25, 22.949], [7.144, 2.001, 22.652], [4.617, 5.499, 22.467], [6.029, 7.248, 22.95], [8.563, 4.475, 20.197], [4.66, 0.247, 24.424], [3.46, 3.552, 20.097], [7.475, 3.75, 24.468], [9.84, 8.881, 20.255], [6.146, 3.67, 20.907], [7.047, 1.788, 19.455], [7.142, 9.0, 22.654], [2.105, 5.657, 19.373], [3.365, 1.992, 24.051], [8.622, 1.998, 24.032], [9.914, 7.248, 24.399], [7.474, 0.251, 24.467], [9.87, 5.497, 22.444], [3.364, 5.493, 24.049], [4.616, 8.998, 22.468], [3.514, 7.57, 20.335], [3.2, 0.543, 17.148], [2.217, 7.242, 24.468], [9.69, 1.852, 19.593], [2.217, 3.743, 24.467], [4.66, 7.244, 24.424], [0.785, 0.243, 22.932], [7.05, 1.276, 14.788], [2.233, 7.606, 18.696], [0.785, 3.743, 22.929], [3.026, 1.849, 15.633], [2.216, 0.243, 24.472], [7.138, 5.896, 19.686], [8.622, 5.497, 24.032], [1.281, 1.901, 20.041], [0.69, 3.733, 20.845], [9.915, 3.745, 24.4], [8.432, 9.876, 19.367], [9.912, 0.248, 24.4], [4.66, 3.747, 24.426], [6.106, 7.101, 20.836], [4.618, 2.0, 22.468], [0.807, 7.367, 20.797], [3.317, 9.463, 18.758], [3.507, 9.62, 20.78], [3.075, 1.019, 20.545], [1.9, 1.992, 22.654], [6.294, 9.927, 15.269], [0.784, 7.244, 22.93], [8.621, 8.998, 24.032], [8.494, 1.215, 17.939], [7.144, 5.498, 22.652], [8.897, 7.057, 20.201], [7.395, 6.959, 18.023], [7.475, 7.248, 24.466], [6.029, 3.749, 22.95], [9.87, 8.998, 22.444], [10.159, 5.26, 18.234], [1.786, 1.787, 18.202], [9.897, 0.249, 16.965], [9.633, 2.25, 14.065], [3.606, 7.244, 14.717], [7.015, 8.139, 15.553], [6.17, 9.089, 18.636], [3.856, 9.514, 11.181], [10.344, 4.736, 13.878], [7.318, 3.157, 13.099], [3.902, 4.816, 15.293], [2.834, 4.133, 17.268], [7.698, 2.327, 10.682], [4.628, 9.774, 16.327], [0.938, 6.92, 12.105], [7.083, 0.082, 17.097], [8.326, 7.185, 16.409], [4.494, 3.406, 13.599], [2.854, 6.884, 17.061], [1.503, 0.929, 14.026], [4.525, 1.674, 18.183], [9.534, 6.94, 12.422], [1.506, 6.517, 13.773]]}, "run_times": ["melt and quench of 2 cells with the learned potential PET-MAD, 64 runs (164 atoms): 3,773 to 7,438 s each on 4 vCPUs (AMD EPYC).", "r²SCAN relaxation, 128 runs (164 atoms): 340 to 8,489 s each on 16 vCPUs (AMD EPYC, Intel Xeon).", "HSE06 single point, 4 runs (164 atoms): 819 to 1,460 s each on 16 vCPUs (AMD EPYC)."]}